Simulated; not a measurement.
{"material": "amorphous SrTiO₃", "defect": "interstitial Li", "method": "These results are calculated by density functional theory, in the hybrid HSE06 unless a key names another functional. The film is modelled by 6 periodic cells, with no surface, which were chosen from 8 for a low energy and a wide gap. First the learned potential PET-MAD-S 1.6 quenched them from the melt at about 60 K/ps, with springs to keep hot anions from pairing. r²SCAN then aged each by keeping whichever of over 100 local disturbances lowered it, and r²SCAN+rVV10 relaxed it to zero stress. Plain r²SCAN then relaxed its atoms once more. Each site is a random hollow of a cell. The film only relaxes about the defect, and isn't melted or annealed with it, so an impurity that was there during growth may be bonded otherwise. The search can move the defect by a bond or more, and to another place at each charge. Our plane-wave PAW DFT code relaxed each charge at fixed volume and spin, first in r²SCAN (500 eV) from distorted starts and from the neighbouring charges' structures, and then in HSE06 (450 eV) from the best of those, at Γ. Spin–orbit coupling and zero-point motion are left out. Charged cells have Kumagai and Oba's correction, and vertical levels that of Gake et al., both in our own code, with the film's dielectric constants from perturbation theory in r²SCAN, at Γ in one to three of its cells.", "known_error": "In our tests, mostly on vacancies, H and main-group guests in oxides and nitrides, a site's thermodynamic level in HSE06 moved by 0.05 eV in VASP at the same structures (root mean square), by 0.2 in a cell four times as large, and by 0.2 with 60% more starts, which moved a mean of six sites by 0.1. Most hardly moved, and a few by 1 eV or more. Those starts moved HSE06's vertical levels by 0.4 eV, and formation energies in both HSE06 and r²SCAN by 0.2, apart from two sites in Si₃N₄. Where we compared them, HSE06's gaps of such cells lay from about 1.5 eV under measured ones (SiO₂ and AlN) to about 1 over (Nb₂O₅), so whether a level near an edge is in a real film's gap isn't settled.", "check_against_measurements": "In HSE06, eleven vertical levels in amorphous oxides were 0.9 eV from measured absorption, photoemission and detrapping energies (root mean square), which misses our bar of 0.6, though an absorption also has the attraction that these leave out. The error in a change was 1.2 eV, against 2.1 for predicting none. HSE06's thermodynamic levels in two silicate glasses failed against redox potentials in melts: under 80% of pairs were in order, and changes were worse than predicting none. A melt compensates each charge and these cells don't, and the errors follow the defect's charge, by about 1 eV for each unit.", "definitions": "A level is the Fermi level at which two relaxed charges are equal in energy, whatever barrier lies between them. A vertical level keeps the atoms of its first charge, and has no attraction between electron and hole. Each method's edges are its own highest filled and lowest empty levels of the same cell with nothing added. They can be tail states, and they and the film's own traps can lie on the miscoordinated atoms that a fast quench leaves. U is the level at which a charge gains an electron less that at which it loses one. It is given only at sites where every carrier is on or beside the defect, and the spin on the Li changes in both steps with no bond between anions made or broken, so its mean needn't be the difference of the mean levels. A carrier counts as spread if under about half of it lies in a sphere of 15 atoms' volume. So small a cell can't hold a shallow, hydrogen-like state. A state with no unpaired electron is spin-restricted. Each method has its own state of each charge, which is the lowest that it found, except that one with a spread carrier has to be 0.7 eV lower to count, and one with a carrier trapped elsewhere 0.5 eV. Charges that weren't tried can be lower, as the film itself can trap further carriers. A bond is any contact within 0.45 Å of the covalent radii's sum that no third atom bridges at over 80°. Formation energies have the Fermi level at the method's own valence edge, and exchange atoms with bcc Li. They leave out what the glass itself gained, where undoing the defect shows a gain. If the Li held all the change, its formal valence would be the charge. An atom's spin or share is that in its Voronoi cell.", "charges_tried": ["+1", "0"], "site": "2 of 6", "place_angstrom": [8.21, 9.47, 8.06], "the_host_cells_atoms_by_number_of_bonds_in_r2scan": {"O": {"3": 7, "4": 38, "5": 17, "6": 1}, "Sr": {"6": 3, "7": 11, "8": 7}, "Ti": {"5": 13, "6": 8}}, "structure_before_relaxing_made_from_the_r2scan_host": {"lattice_angstrom": [[11.534, 0.091, -0.098], [0.096, 11.229, 0.126], [-0.103, 0.135, 11.488]], "positions_angstrom": {"O1": [8.38, 7.95, 10.13], "O2": [4.61, 2.37, 6.83], "O3": [7.2, 2.28, 3.67], "O4": [6.76, 10.89, 2.74], "O5": [7.69, 5.24, 9.97], "O6": [11.36, -0.36, 6.58], "O7": [10.7, 9.31, 10.95], "O8": [5.67, 4.85, 3.62], "O9": [4.94, 5.02, 6.46], "O10": [11.54, 4.86, 2.62], "O11": [4.14, 9.87, 1.78], "O12": [8.51, 5.2, 7.33], "O13": [3.15, 4.48, 2.19], "O14": [4.56, 5.57, 9.33], "O15": [10.23, 6.51, 8.68], "O16": [1.41, 1.75, 7.36], "O17": [5.02, 7.64, 6.05], "O18": [3.76, 7.0, 0.78], "O19": [5.46, 4.65, 0.82], "O20": [0.33, 8.1, 3.6], "O21": [6.53, 7.17, 8.21], "O22": [9.81, 6.85, 0.97], "O23": [11.4, 7.83, 6.53], "O24": [1.62, 9.09, 1.48], "O25": [8.96, 10.91, 8.82], "O26": [3.19, 9.41, 5.49], "O27": [11.47, 4.99, 6.57], "O28": [7.62, 8.98, 4.73], "O29": [4.01, 6.8, 3.72], "O30": [1.6, 4.91, 4.54], "O31": [1.08, 2.58, 1.64], "O32": [8.16, 2.4, 9.45], "O33": [10.43, 3.26, 4.6], "O34": [7.47, 1.26, 6.22], "O35": [4.3, 1.91, 1.58], "O36": [8.81, 4.68, 2.22], "O37": [8.95, 0.12, 3.73], "O38": [-1.6, 1.86, 7.68], "O39": [2.69, 11.01, 11.24], "O40": [9.75, 9.31, 2.16], "O41": [7.08, 6.46, 5.16], "O42": [8.62, 1.1, 1.15], "O43": [3.93, 11.09, 7.53], "O44": [9.85, 6.05, 4.87], "O45": [2.6, 3.55, 10.88], "O46": [1.91, 8.58, 10.61], "O47": [6.22, 7.1, 2.01], "O48": [0.29, 2.51, 9.98], "O49": [0.62, 5.16, 0.01], "O50": [7.99, 9.84, 0.37], "O51": [10.23, 3.5, 0.21], "O52": [2.38, 2.31, 4.07], "O53": [5.19, 2.52, 10.67], "O54": [3.86, 8.23, 8.31], "O55": [6.14, 9.72, 6.91], "O56": [5.38, 0.42, 4.87], "O57": [0.51, 10.89, 3.69], "O58": [8.76, 8.02, 7.04], "O59": [0.46, 11.06, 9.52], "O60": [2.68, 6.05, 7.46], "O61": [5.0, 9.24, 10.86], "O62": [0.21, 11.08, 0.99], "O63": [6.3, 0.81, 8.45], "Sr64": [5.18, 9.21, 3.76], "Sr65": [6.05, 3.64, 8.62], "Sr66": [1.92, 0.25, 5.49], "Sr67": [8.41, 7.09, 3.1], "Sr68": [1.54, 6.69, 1.9], "Sr69": [2.83, 1.34, 9.32], "Sr70": [2.33, 0.44, 1.95], "Sr71": [2.2, 6.3, 9.93], "Sr72": [10.47, 1.81, 2.69], "Sr73": [7.65, 3.33, 0.41], "Sr74": [10.14, 9.52, 5.13], "Sr75": [10.64, 9.05, 8.55], "Sr76": [5.95, 6.85, 10.92], "Sr77": [9.91, 0.92, 10.69], "Sr78": [8.11, 4.1, 5.07], "Sr79": [2.45, 3.83, 6.55], "Sr80": [1.92, 7.34, 5.42], "Sr81": [4.8, 2.63, 3.85], "Sr82": [10.02, 4.0, 8.96], "Sr83": [5.58, 0.08, 0.41], "Sr84": [6.84, 9.65, 9.26], "Ti85": [10.31, 6.44, 6.81], "Ti86": [1.03, 10.15, 11.15], "Ti87": [4.27, 9.33, 6.96], "Ti88": [4.43, 6.47, 7.77], "Ti89": [-0.35, 4.73, 4.76], "Ti90": [0.15, 9.56, 2.52], "Ti91": [4.87, 5.97, 2.19], "Ti92": [7.12, 8.12, 6.22], "Ti93": [3.61, 8.89, 0.33], "Ti94": [4.18, 3.4, 11.87], "Ti95": [9.34, 8.48, 0.13], "Ti96": [5.41, 0.78, 6.79], "Ti97": [8.18, 6.44, 8.71], "Ti98": [11.46, 0.96, 7.76], "Ti99": [0.76, 3.48, 11.42], "Ti100": [7.25, 0.69, 4.36], "Ti101": [10.25, 5.04, 1.25], "Ti102": [8.2, 1.19, 8.06], "Ti103": [8.43, 10.74, 2.06], "Ti104": [5.31, 6.03, 5.0], "Ti105": [1.8, 3.7, 3.04], "Li106": [8.21, 9.47, 8.06]}}, "gap_in_hse06_ev": 5.0, "gap_in_r2scan_ev": 3.65, "levels": [{"charges": "+1/0", "above_valence_edge_in_hse06_ev": 4.23, "below_conduction_edge_in_hse06_ev": 0.77, "above_valence_edge_in_r2scan_ev": 3.33, "notes_on_hse06": ["Here the spin changes on the atoms beside the Li, and hardly on the Li itself."]}], "vertical_levels": [{"from_charge": "0", "to_charge": "+1", "above_valence_edge_in_hse06_ev": 2.97, "below_conduction_edge_in_hse06_ev": 2.03}], "states_in_hse06": [{"charge": "+1", "unpaired_electrons": 0, "lowest_of_the_charges_tried_at_fermi_levels": "below 4.23 eV", "formation_energy_in_r2scan_ev": -3.15, "correction_included_in_hse06_ev": 0.14, "bonds_of_the_added_Li": "O at 1.90, O at 1.91, O at 2.12, O at 2.21, O at 2.33 Å", "unpaired_electrons_tried_in_either_method": [0], "starts": {"HSE06": 2, "r²SCAN": 7}, "largest_force_ev_per_angstrom": 0.009, "relaxed_positions_of_atoms_that_moved_over_0.15_angstrom": {"O2": [4.71, 2.37, 6.68], "O25": [8.87, 10.85, 8.68], "O28": [7.63, 9.15, 4.98], "O34": [7.57, 0.88, 6.22], "O55": [6.16, 9.69, 7.07], "Sr74": [10.27, 9.48, 5.04], "Sr78": [8.09, 4.2, 4.94], "Sr84": [6.8, 9.67, 9.41], "Li106": [7.95, 10.27, 6.76]}}, {"charge": "0", "unpaired_electrons": 1, "carriers": "on or beside the defect", "lowest_of_the_charges_tried_at_fermi_levels": "above 4.23 eV", "formation_energy_in_r2scan_ev": 0.18, "bonds_of_the_added_Li": "O at 1.84, O at 1.87, O at 1.92, Sr at 2.94 Å", "atoms_with_most_spin": [{"atom": "Ti92", "spin": 0.82, "from_the_added_atom_angstrom": 2.4, "bonds": "O at 1.91, O at 2.01, O at 2.02, O at 2.11, O at 2.13, O at 2.15 Å"}], "other_minima": [{"uncorrected_energy_over_this_in_hse06_ev": -0.28, "unpaired_electrons": 1, "carriers": "some trapped elsewhere in the film"}], "unpaired_electrons_tried_in_either_method": [1], "starts": {"HSE06": 2, "r²SCAN": 14}, "largest_force_ev_per_angstrom": 0.039, "relaxed_positions_of_atoms_that_moved_over_0.15_angstrom": {"O2": [4.7, 2.33, 6.7], "O3": [7.22, 2.22, 3.83], "O28": [7.65, 9.17, 4.89], "O34": [7.59, 0.81, 6.22], "O41": [7.02, 6.5, 4.96], "O55": [6.1, 9.72, 7.07], "Sr78": [8.08, 4.24, 4.88], "Ti92": [7.04, 7.94, 6.37], "Li106": [7.79, 10.19, 6.51]}}]}